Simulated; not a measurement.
{"formula": "AgTeF5", "space_group": "Pnma", "property": "band gap", "method": {"name": "HSE06, without phonons or spin–orbit coupling, but for the values that name the coupling", "program": "dft"}, "notes": ["The change that spin–orbit coupling makes to the gap is from HSE06 made self-consistent with it.", "HSE06's band edges weren't searched for again with the coupling, so its gap with that may really be narrower."], "caution": "The crystal's structure or ground state is in some doubt; see the notes after the results.", "structure": {"cell": {"a": 16.26, "b": 5.665, "c": 4.32}, "sites": [["Ag", "4c", 0.0608, 0.25, 0.2275], ["Te", "4c", 0.3445, 0.25, 0.3553], ["F", "4c", 0.4329, 0.25, 0.6485], ["F", "8d", 0.0794, 0.4974, 0.6989], ["F", "8d", 0.1933, 0.5111, 0.1561]], "relaxed_in": "r²SCAN+rVV10", "starting_structure": "a guess, made by putting other elements into another crystal's structure, and relaxing or resizing it with learned potentials"}, "values": {"band_gap_eV": 5.34, "gap_type": "direct", "valence_top_at": "Γ", "conduction_bottom_at": "Γ", "least_direct_gap_eV": 5.34, "band_gap_with_spin_orbit_eV": 5.16, "gap_type_with_spin_orbit": "indirect, but nearly direct", "least_direct_gap_with_spin_orbit_eV": 5.17}, "ground_state": {"method": "r²SCAN+rVV10", "program": "dft", "energy_above_hull_meV_per_atom": 0, "band_gap_eV": 3.8, "band_gap_with_spin_orbit_eV": 3.63, "magnetic_order": "none"}, "notes_on_the_results": {"notes": ["The remaining notes are on the crystal's structure and ground state.", "The ground state's band edges weren't searched for again with spin–orbit coupling, so its gap with that may be too wide."], "on_the_method": {"known_error": "In our tests on ten ionic halides to which it gave 4 to 6 eV, HSE06 was 1.1 to 2.6 eV narrower than the measured band gap."}}, "run_times": {"this_property": ["HSE06 single point with band energies, 2 runs (28 atoms): 18 s (12 k-points, bands at 1 k-point) and 30 s (18 k-points, bands at 6 k-points) on 16 vCPUs (AMD EPYC).", "HSE06+SOC single point with band energies (28 atoms, 12 k-points, bands at 1 k-point): 68 s on 32 vCPUs (AMD EPYC).", "Together these used 49 vCPU-minutes."]}}